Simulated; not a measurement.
{"formula": "Cs2CdU3O12", "space_group": "R-3m", "property": "magnetic ground state among collinear orders", "method": {"name": "r²SCAN", "program": "dft", "known_error": "On oxides and halides that come out as metals without a U in our tests, it told rightly whether a magnet has a net moment or is an antiferromagnet in 25 of 44, and gave moments to 32 of 38 that have no magnetic order. Its competing phases and elements may have used any of our builds. Put on one zero, their energies agreed within 0.13 meV per atom in nine of ten, but about one magnetic run in fifty ended in another state."}, "notes": ["The moments are spins alone, and a site's is that within a sphere whose radius is about 0.4 of its atom's shortest bond.", "A label such as O1 counts that element's sites, in the structure's order.", "The values with spin–orbit coupling rest on a further run, with no atom moved and the spins started along c. All the others leave it out.", "Without a U, r²SCAN can turn an insulating oxide or halide with moments into a metal.", "r²SCAN can give a metal moments that are too large, or that the real one lacks, and can choose the wrong order."], "caution": "Some of these results are doubtful; see the notes after them.", "structure": {"cell": {"a": 8.074, "c": 18.248}, "sites": [["Cs", "6c", 0, 0, 0.3795], ["Cd", "3a", 0, 0, 0], ["U", "9d", 0.5, 0, 0.5], ["O", "18h", 0.1272, 0.8728, 0.1839], ["O", "18h", 0.1386, 0.8614, 0.9355]], "relaxed_in": "r²SCAN", "starting_structure": "a calculated one from the Alexandria database"}, "values": {"magnetic_order": "ferromagnetic", "kind_of_order_is_decided_in_this_method": false, "net_moment_μB_per_formula_unit": 1.87, "magnetisation_T": 0.064, "site_moments_μB": {"U": 0.05, "O1": 0.14, "O2": 0.12}, "spin_polarisation_at_fermi_level_percent": -61, "with_spin_orbit": {"net_spin_moment_μB_per_formula_unit": 0.0}, "without_it_on_the_same_k_points": {"net_spin_moment_μB_per_formula_unit": 1.86}, "list_of_orders": [{"order": "parallel spins", "energy_meV_per_magnetic_atom": 0}, {"order": "no moments", "energy_meV_per_magnetic_atom": 2.3}]}, "ground_state": {"method": "r²SCAN", "program": "dft", "energy_above_hull_meV_per_atom": 111}, "notes_on_the_results": {"notes": ["By their coarse meshes of k-points, the list's energies can be several meV off.", "The polarisation is averaged over about 0.1 eV, and is negative since it favours the minority spin.", "The magnetic order is undecided, since the lowest states are too close to rank with confidence. One of them has no moments, and the values are for another.", "No state is clearly lower than this one, of those found from seven collinear starts. The list's distances and energies, per O, are from rougher runs with fewer k-points, on the structure relaxed from parallel spins. With the two compared states relaxed and with the full k-points, the best other state lies 1.6 meV per O higher. One rougher run, whose opposed spins are slight within the atomic spheres, ended 1.1 meV per O above parallel spins, and isn't counted among the other states.", "The ground state's Fermi level lies about 0.5 eV below a gap of about 1.8 eV, with 2 holes between them for every 18 atoms. The majority spin has a gap of 2.26 eV, with the Fermi level within 0.05 eV of its lower edge.", "Its states at the Fermi level have no value with spin–orbit coupling, since the ground state and the further runs with it and without it don't all have the same net moment, which may or may not be the coupling's doing.", "The moments vanish in a run with spin–orbit coupling, so the magnetic order that is given may exist only without it."]}}